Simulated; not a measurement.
{"formula": "LaCuZnFeO6", "space_group": "Pc", "property": "electric field gradients and quadrupole couplings", "method": {"name": "r²SCAN+U (U = 3 eV on Cu and 2.5 eV on Fe)", "program": "dft", "known_error": "In our tests on 74 crystals, none a known magnet or with a U, 83 quadrupole couplings lay typically 10% from the measured ones, but small ones can be far off, and in four salts with nearly degenerate d orbitals Fe's Mössbauer splittings were mostly 1.6 to 3 times too large."}, "notes": ["The gradients are for atoms at rest. Vzz is the tensor's principal value of largest size. A coupling is the size of eQVzz/h, for the isotope's tabulated quadrupole moment Q (Stone, IAEA, INDC(NDS)-0833, 2021). A site's number counts its element's sites in the structure's order.", "The gradients are those of the magnetic state, whose order, uneven filling of the orbitals or slight distortion can give a site a gradient or an asymmetry that the structure's symmetry forbids. Where it makes a site's atoms differ, the largest is given. An NQR line leaves out the hyperfine field of that order, which would split it.", "The remaining notes are on the crystal's structure and ground state.", "In our tests on oxides, the gap in r²SCAN with a U missed measured ones by 0.5 eV on average, and was about as often too wide as too narrow.", "r²SCAN+U can choose the wrong magnetic order, or give one to a crystal that really has none."], "caution": "The crystal's structure or ground state is in some doubt; see the notes after the results.", "values": {"sites": {"La": {"Vzz_1e21_V_per_m2": -15.1, "asymmetry": 0.69, "isotope": "139La", "quadrupole_coupling_size_MHz": 75.0, "highest_NQR_line_MHz": 15.3}, "Cu": {"Vzz_1e21_V_per_m2": -14.0, "asymmetry": 0.02, "Vzz_axis": "at 85° to its shortest bond (to O)", "isotope": "63Cu", "quadrupole_coupling_size_MHz": 74.3, "highest_NQR_line_MHz": 37.2}, "Zn": {"Vzz_1e21_V_per_m2": -2.87, "asymmetry": 0.49, "isotope": "67Zn", "quadrupole_coupling_size_MHz": 8.47, "highest_NQR_line_MHz": 2.44}, "Fe": {"Vzz_1e21_V_per_m2": -5.13, "asymmetry": 0.06}, "O1": {"Vzz_1e21_V_per_m2": 11.1, "asymmetry": 0.44, "isotope": "17O", "quadrupole_coupling_size_MHz": 6.9, "highest_NQR_line_MHz": 2.0}, "O2": {"Vzz_1e21_V_per_m2": 10.7, "asymmetry": 0.52, "isotope": "17O", "quadrupole_coupling_size_MHz": 6.65, "highest_NQR_line_MHz": 1.9}, "O3": {"Vzz_1e21_V_per_m2": 11.3, "asymmetry": 0.48, "isotope": "17O", "quadrupole_coupling_size_MHz": 6.98, "highest_NQR_line_MHz": 2.01}, "O4": {"Vzz_1e21_V_per_m2": 10.2, "asymmetry": 0.68, "isotope": "17O", "quadrupole_coupling_size_MHz": 6.29, "highest_NQR_line_MHz": 1.76}, "O5": {"Vzz_1e21_V_per_m2": 9.64, "asymmetry": 0.06, "isotope": "17O", "quadrupole_coupling_size_MHz": 5.97, "highest_NQR_line_MHz": 1.79}, "O6": {"Vzz_1e21_V_per_m2": 7.16, "asymmetry": 0.6, "isotope": "17O", "quadrupole_coupling_size_MHz": 4.43, "highest_NQR_line_MHz": 1.25}}}, "structure": {"cell": {"a": 5.127, "b": 5.337, "c": 9.419, "beta": 120.23}, "sites": [["La", "2a", 0, 0.2229, 0], ["Cu", "2a", 0.2431, 0.2483, 0.7501], ["Zn", "2a", 0.4258, 0.2819, 0.4862], ["Fe", "2a", 0.7203, 0.2555, 0.2478], ["O", "2a", 0.0552, 0.4935, 0.8132], ["O", "2a", 0.0839, 0.0318, 0.3045], ["O", "2a", 0.4053, 0.489, 0.6789], ["O", "2a", 0.445, 0.0406, 0.6764], ["O", "2a", 0.5875, 0.2751, 0.0316], ["O", "2a", 0.7818, 0.241, 0.4563]], "relaxed_in": "r²SCAN+U (U = 3 eV on Cu and 2.5 eV on Fe)", "starting_structure": "a calculated one from the Alexandria database"}, "ground_state": {"method": "r²SCAN+U", "program": "dft", "energy_above_hull_meV_per_atom": 155, "magnetic_order": "antiferromagnetic"}, "notes_on_the_results": {"notes": ["Among the atoms of Cu, Vzz lies along 2 different directions.", "By Löwdin's projections, Cu's d orbitals hold 9.23 electrons, and dxy + dx²−y² − (dxz + dyz)/2 − dz² is −0.62, with z along the axis of Vzz. These counts move charge from anions to cations, so they compare only between sites with like neighbours, and to about 0.03 electron. A positive imbalance makes Vzz more positive, but uneven p orbitals, which aren't counted, often outweigh it.", "The remaining notes are on the crystal's structure and ground state.", "The electrons with a U may settle in several states, and this is the lowest that a search found in this cell."]}, "run_times": {"this_property": ["r²SCAN+U single point with electric field gradients (40 atoms, 200 k-points, spin-polarised): 2.5 min on 16 vCPUs (AMD EPYC).", "r²SCAN+U single point (40 atoms, 200 k-points, spin-polarised): 4.4 min on 16 vCPUs (AMD EPYC).", "Together these used 1.8 vCPU-hours."]}}